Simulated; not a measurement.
{"formula": "Ba2LaPt4Sn3", "space_group": "P-4m2", "property": "optical response and colour of a metal", "method": {"name": "r²SCAN", "program": "dft", "known_error": "In our tests on 21 metals, its reflectance near 633 nm missed the measured one by 4 percentage points in the median, but by 19 to 28 in copper, TiN and AuAl₂, and in an earlier test by 38 in VN."}, "notes": ["The spectrum is that of independent particles, without local fields or spin–orbit coupling. The free electrons' damping isn't calculated, but taken as 0.1 eV. The transitions between bands are smeared by 0.1 eV, and their lifetimes, which would smooth peaks and dips, are left out.", "A reflectance is a flat surface's at normal incidence, and the colour is that of its mirror reflection in daylight. They and ε are means over polarisations. The film is free-standing and has that mean ε, and the sunlight is AM1.5G. The sphere is far smaller than the wavelength, and a value for a range is a mean over photon energy. The dip is the lowest clear local minimum from 390 to 750 nm, and its place is only rough.", "r²SCAN misplaces the f levels of La, so the transitions from or to them are unreliable.", "The lowest plasmon is taken as the first energy at which ε₁ rises through zero with an ε₂ under 2, or under 5 if that zero is sharp. The strongest peak of energy loss can lie far higher. Over 8 eV ε₁ often grazes zero, so the plasmon can be many eV wide, and another zero could have counted. Its energy hasn't been tested against measurement."], "values": {"unscreened_plasma_energy_of_free_electrons_eV": 3.11, "least_unscreened_plasma_energy_over_polarisations_eV": 2.05, "polarisation_of_plasmon_and_onset": "across c", "lowest_plasmon_eV": 11.96, "interband_onset_eV": null, "reflectance_percent": {"450 nm": 35, "550 nm": 42, "633 nm": 53, "650 nm": 54}, "permittivity_at_633_nm": {"ε1": -4.3, "ε2": 12}, "dip_in_reflectance": {"wavelength_nm": 440, "reflectance_percent": 34}, "interband_ε2": {"0.5 eV": 55, "0.75 eV": 35, "1 eV": 20, "1.25 eV": 20, "1.5 eV": 26, "2 eV": 10, "3 eV": 9.4, "5 eV": 7.3}, "plasmonic_quality_−ε1/ε2_at_633_nm": 0.37, "colour_CIELAB": {"L*": 72, "a*": 2, "b*": 9, "C*": 9}, "sunlight_absorbed_by_an_opaque_piece_percent": 48, "daylight_through_a_10_nm_film_percent": 39, "width_of_hyperbolic_range_eV": 0.0, "absorption_of_a_small_sphere_in_water_um2_per_um3": {"400 to 700 nm": 21, "700 to 1350 nm": 7.2}, "mean_interband_ε2_from_800_to_2500_nm": 28}, "structure": {"cell": {"a": 4.819, "c": 11.045}, "sites": [["Ba", "2g", 0, 0.5, 0.2711], ["La", "1a", 0, 0, 0], ["Pt", "1c", 0.5, 0.5, 0.5], ["Pt", "1d", 0, 0, 0.5], ["Pt", "2g", 0, 0.5, 0.8574], ["Sn", "1b", 0.5, 0.5, 0], ["Sn", "2g", 0, 0.5, 0.6141]], "relaxed_in": "r²SCAN", "starting_structure": "a calculated one from the Alexandria database"}, "ground_state": {"method": "r²SCAN", "program": "dft", "energy_above_hull_meV_per_atom": 77, "magnetic_order": "none"}, "notes_on_the_results": {"notes": ["The free electrons' plasma energy is 3.11 eV (3.5 across c and 2.1 along c). The plasmon is given for light polarised across c, where the crystal conducts best. That polarisation's ε₁ first rises through zero at 1.20 eV, but with an ε₂ of 12 that is too damped to count as a plasmon. The lowest zero that is sharp, or has little loss, is the plasmon at 11.96 eV.", "For light polarised across c, the ε₂ of the transitions between bands is already over 1 at 0.3 eV, the lowest energy that is looked at, so no onset is given. A clear window, in which it stays under 1 just above the plasmon, is looked for only where the plasmon lies under 5 eV.", "At 633 nm, by axis, ε is −0.46 + 11i across c and −12 + 13i along c. Depending on the polarisation, it reflects 45% across c and 69% along c, a contrast of 24 points.", "Between 0.5 and 5 eV, a small sphere of it in water absorbs with its most prominent peak at 2.68 eV, where its cross-section for each volume is 28 μm² per μm³ and ε is −1.7 + 7.0i for the polarisation that absorbs most. By 5 eV that cross-section has risen further, to 59. The sphere's plasmon needs ε₁ near −3.5 and a small ε₂.", "From 0.3 eV, the lowest energy that is looked at, to 1.20 eV, ε₁ is negative for one polarisation and positive for another, and that is the widest of several such stretches. But to count as hyperbolic it has to be larger in size than ε₂ in both, and no such range is 0.05 eV wide. Within that stretch it comes nearest at 0.64 eV, where ε is −36 + 41i across c and 26 + 46i along c."]}, "run_times": {"this_property": ["r²SCAN single point with independent-particle optics (10 atoms, 256 k-points, 128-point k-mesh for the optics, 189 bands, k·p interpolation between the k-points): 4.8 min on 4 vCPUs (Intel Xeon)."]}}